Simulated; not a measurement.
{"formula": "Ag8SiS6", "space_group": "Pna2_1", "property": "an insulator's quasiparticle gap, as photoemission measures it", "method": {"name": "G₀W₀, starting from the crystal as relaxed in r²SCAN", "program": "dft", "settings": {"start": "r²SCAN"}, "as_run": ["G₀W₀ from r²SCAN, by the DFT code, on the structure that r²SCAN relaxed in the DFT code, with the screening's full dependence on frequency and without spin–orbit coupling or phonons."], "by_quantity": ["band gap, least direct gap: G₀W₀ from r²SCAN"], "in_general": "One step of many-body perturbation theory corrects a starting functional's band edges for screened exchange and correlation. Excitons, phonons and spin–orbit coupling, which usually lower absorption edges, are left out. Started from r²SCAN it averaged 0.1 eV above 24 simple solids' measured gaps, and started from HSE06 0.3, scattering by 0.2. Those tests extrapolated the basis, where this calculation takes the DFT code's correction for it, and their errors needn't hold where compact d or f levels form a band edge. The DFT code calculates the quasiparticle levels. Our own scripts extrapolate them in k-points, apply the DFT code's correction for the incomplete basis, interpolate the corrections onto the crystal's denser bands, and for heavy atoms may estimate spin–orbit coupling from its effect in r²SCAN."}, "notes": ["G₀W₀ from r²SCAN, by the DFT code, on the structure that r²SCAN relaxed in the DFT code, with the screening's full dependence on frequency and without spin–orbit coupling or phonons."], "caution": "Some of these results are doubtful; see the notes after them.", "values": {"band_gap_by_G₀W₀_from_r²SCAN_in_eV": 1.82, "least_direct_gap_by_G₀W₀_from_r²SCAN_in_eV": 1.82, "excess_of_the_least_direct_gap_over_the_band_gap_by_G₀W₀_from_r²SCAN_in_eV": 0}, "structure": {"cell": {"a": 15.084, "b": 7.463, "c": 10.571}, "sites": [["Ag", "4a", 0.0125, 0.0155, 0], ["Ag", "4a", 0.0611, 0.2333, 0.2249], ["Ag", "4a", 0.0684, 0.5717, 0.9063], ["Ag", "4a", 0.0888, 0.607, 0.5813], ["Ag", "4a", 0.1325, 0.2682, 0.7569], ["Ag", "4a", 0.2243, 1.0028, 0.9708], ["Ag", "4a", 0.2308, 0.8765, 0.5767], ["Ag", "4a", 0.2404, 0.6299, 0.7915], ["Si", "4a", 0.1233, 0.732, 0.2378], ["S", "4a", 0.0075, 0.7275, 0.1214], ["S", "4a", 0.1137, 0.8259, 0.7559], ["S", "4a", 0.1214, 0.502, 0.3589], ["S", "4a", 0.1204, 0.269, -0.0058], ["S", "4a", 0.1275, 0.9642, 0.3579], ["S", "4a", 0.236, 0.728, 0.1166]], "relaxed_in": "r²SCAN", "starting_structure": "a measured one from the Crystallography Open Database"}, "notes_on_the_results": {"notes": ["Band gap by G₀W₀: 1.82 eV, direct, at Γ.", "In r²SCAN, G₀W₀'s two edge states lie 1.08 eV apart. With bare exact exchange in place of r²SCAN's exchange and correlation they would lie 7.5 eV apart, so screening takes back 5.6 eV. The quasiparticles' weights Z are 0.76 at the top and 0.78 at the bottom.", "Convergence: 4 k-points, with the screening and the empty bands cut off at 100 eV, give an unconverged 1.52 eV between the final edge states. Extrapolating the mesh, from 2 and 4 points, changes that by +0.06 eV. The DFT code's own correction for the incomplete basis, taken from two further runs on that finer mesh, one without it and one with it and with the program's own choice of bands and screening cutoff, changes those states' separation by +0.24 eV. The numerical error is about ±0.26 eV, mostly from the basis. That error's share from the basis isn't measured for this crystal, but is taken as 40% of the correction, and at least 0.25 eV.", "The compact d levels of Ag converge very slowly with the basis in GW, so where they form a band edge, the gap rests on the DFT code's correction for that basis, and may be off by a few tenths of an eV. Spin–orbit coupling changes r²SCAN's gap by under 0.02 eV."], "on_the_method": {"caveats": ["The compact d levels of Ag converge very slowly with the basis in GW, so where they form a band edge, the gap rests on the DFT code's correction for that basis, and may be off by a few tenths of an eV.", "The numerical error is about ±0.26 eV, mostly from the basis. That error's share from the basis isn't measured for this crystal, but is taken as 40% of the correction, and at least 0.25 eV."], "uncertainty_of_the_calculation": {"band gap": "0.26 eV"}}}, "run_times": {"this_calculation": ["G₀W₀@r²SCAN quasiparticle energies with their ground state (60 atoms, 2 k-points, 3,086 bands, 100 eV screening cutoff): 2.6 min on 16 vCPUs (AMD EPYC).", "G₀W₀@r²SCAN quasiparticle energies with their ground state (60 atoms, 4 k-points, 3,086 bands, 100 eV screening cutoff): 3.4 min on 60 vCPUs (AMD EPYC).", "G₀W₀@r²SCAN quasiparticle energies without the basis correction, with their ground state (60 atoms, 4 k-points, 3,086 bands, 100 eV screening cutoff): 5.0 min on 16 vCPUs (Intel Xeon).", "G₀W₀@r²SCAN quasiparticle energies with the basis correction, with their ground state (60 atoms, 4 k-points, 1,899 bands, 101 eV screening cutoff): 4.3 min on 16 vCPUs (Intel Xeon).", "r²SCAN+SOC single point with band energies (60 atoms, 12 k-points, with a search for the band edges over many further k-points): 3.1 min on 16 vCPUs (AMD EPYC).", "Together these used 7.5 vCPU-hours."]}}